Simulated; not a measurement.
{"formula": "C2H24Co2N22O8", "space_group": "P-1", "property": "orbital make-up of the electronic states", "method": {"name": "r²SCAN+rVV10, with Löwdin's projections of the states", "program": "our DFT code", "known_error": "In our tests on 61 crystals, our DFT code and VASP agreed within 0.05 eV on a centre and 1 point on a share nine times in ten, but another choice of orbitals often changes a share by 10 to 60% of itself, and typically moves a centre by 0.1 eV, or by 0.3 for an early metal's d and 0.7 for a metal's p."}, "notes": ["Our DFT code projects the states on free atoms' orbitals, made orthogonal by Löwdin's method, and our own script averages over energy, so counts and shares are approximate.", "A shell's centre is the mean energy of the middle 80% of its filled states, over all its element's atoms, and its marks are the means around their 10% and 90% points. Its count includes its share of the bonds, so a formally empty shell has one too.", "Energies are from the valence-band top, and states are counted down to −12 eV. A shell may have gaps between its marks, so its centre is a mean and needn't be a level. Weight in a distant band can pull a mark far out, and the centre too.", "The shares of the highest filled and the lowest empty state are means over any states that are degenerate with them. Those within 0.3 eV can differ, since a flatter band nearby can outweigh that state.", "The rest of the states lies in shells that aren't named, such as most elements' outer s, or in no orbital, as between the atoms. Most metals' empty p shells aren't projected on, so their neighbours' counts and shares take in part of that weight.", "The remaining notes are on the crystal's structure and ground state.", "In a crystal of molecules, the gap in r²SCAN+rVV10 was typically 35 to 45% narrower than by G₀W₀ in our tests."], "caution": "Some of these results are doubtful; see the notes after them.", "structure": {"cell": {"a": 7.078, "b": 7.197, "c": 10.091, "alpha": 96.49, "beta": 106.57, "gamma": 94.27}, "sites": [["Co", "2i", 0.0294, 0.2545, 0.2546], ["C", "2i", 0.4552, 0.3407, 0.8487], ["O", "2i", 0.045, 0.7117, 0.4909], ["O", "2i", 0.0808, 0.2047, 0.9941], ["O", "2i", 0.2793, 0.6301, 0.6539], ["O", "2i", 0.335, 0.1485, 0.1539], ["N", "2i", 0.0092, 0.5018, 0.8071], ["N", "2i", 0.0819, 0.0168, 0.3252], ["N", "2i", 0.116, 0.6896, 0.6144], ["N", "2i", 0.1655, 0.1964, 0.1186], ["N", "2i", 0.2184, 0.8566, 0.8832], ["N", "2i", 0.2779, 0.3675, 0.3919], ["N", "2i", 0.305, 0.2293, 0.7549], ["N", "2i", 0.3748, 0.6699, 0.1841], ["N", "2i", 0.3842, 0.1487, 0.6621], ["N", "2i", 0.4235, 0.7898, 0.3015], ["N", "2i", 0.4223, 0.4567, 0.9566], ["H", "2i", 0.0392, 0.0831, 0.7087], ["H", "2i", 0.0267, 0.4088, 0.7287], ["H", "2i", 0.1115, 0.5526, 0.1666], ["H", "2i", 0.1334, 0.5007, 0.8893], ["H", "2i", 0.12, 0.0368, 0.4317], ["H", "2i", 0.1987, 0.9589, 0.302], ["H", "2i", 0.226, 0.8092, 0.9759], ["H", "2i", 0.2261, 0.9997, 0.9031], ["H", "2i", 0.2916, 0.3175, 0.4845], ["H", "2i", 0.2858, 0.5103, 0.4132], ["H", "2i", 0.3387, 0.822, 0.8532], ["H", "2i", 0.396, 0.3336, 0.3586]], "relaxed_in": "r²SCAN+rVV10", "starting_structure": "a measured one from the Crystallography Open Database"}, "values": {"filled_shells": {"Co 3d": {"electrons_per_atom": 7.4, "centre_eV": -0.99, "lower_mark_eV": -4.7, "upper_mark_eV": -0.3}, "C 2p": {"electrons_per_atom": 2.1, "centre_eV": -5.91, "lower_mark_eV": -10.8, "upper_mark_eV": -0.8}, "O 2p": {"electrons_per_atom": 4.4, "centre_eV": -3.44, "lower_mark_eV": -8.3, "upper_mark_eV": -0.6}, "N 2p": {"electrons_per_atom": 3.5, "centre_eV": -5.11, "lower_mark_eV": -8.6, "upper_mark_eV": -1.3}, "H 1s": {"electrons_per_atom": 0.5, "centre_eV": -6.72, "lower_mark_eV": -8.0, "upper_mark_eV": -4.5}}, "shares_within_0.3_eV_of_the_valence_band_top_percent": {"O 2p": 35, "Co 3d": 28, "N 2p": 25, "C 2p": 1, "H 1s": 1, "the rest": 10}, "shares_within_0.3_eV_of_the_conduction_band_bottom_percent": {"N 2p": 95, "C 2p": 1, "O 2p": 1, "the rest": 2}, "shares_of_the_highest_filled_state_percent": {"N 2p": 48, "O 2p": 19, "Co 3d": 17, "C 2p": 2, "H 1s": 1, "the rest": 13}, "shares_of_the_lowest_empty_state_percent": {"N 2p": 95, "C 2p": 1, "H 1s": 1, "the rest": 2}}, "ground_state": {"method": "r²SCAN+rVV10", "program": "our DFT code", "energy_above_hull_meV_per_atom": 255, "magnetic_order": "none"}, "notes_on_the_results": {"notes": ["What a shell has below the lowest energy that is counted, as in the 2s bands of N, O and F, is left out, so its count can be short. That limit may run through a band here, so the marks and centres of C 2p may depend on it."]}, "run_times": {"this_property": ["Our DFT code, r²SCAN+rVV10 single point with density of states (58 atoms, 48 k-points, 432-point k-mesh for the density of states): 2.1 min on 16 vCPUs (AMD EPYC)."]}}